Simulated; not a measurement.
{"formula": "Cd2OS", "space_group": "Cm", "property": "refractive index and optical absorption", "method": {"name": "r²SCAN by independent particles, moved to HSE06's gap, without excitons, local fields, phonons or spin–orbit coupling", "program": "dft", "known_error": "In our tests on 54 crystals with direct gaps over 1.2 eV, it missed the refractive index measured below the gap by 3% on average, while Abbe numbers were about a quarter too high, and absorption near the edge was often only half the measured."}, "notes": ["The onsets share the error of HSE06's gap. In our tests on 150 semiconductors to which it gave 1 to 4 eV, HSE06 missed the measured gap by 0.3 eV on average, and was up to about 1 eV too narrow in ionic ones.", "The remaining notes are on the crystal's structure and ground state.", "The gap of an oxide of Zn, Cd, In or tetravalent Sn in r²SCAN is often half the real one."], "caution": "Some of these results are doubtful; see the notes after them.", "structure": {"cell": {"a": 12.881, "b": 3.899, "c": 6.564, "beta": 102.65}, "sites": [["Cd", "2a", 0, 0, 0], ["Cd", "2a", 0.2127, 0, 0.697], ["Cd", "2a", 0.4479, 0, 0.4121], ["Cd", "2a", 0.7349, 0, 0.1439], ["O", "2a", 0.1714, 0, 0.003], ["O", "2a", 0.9079, 0, 0.2484], ["S", "2a", 0.4148, 0, 0.7768], ["S", "2a", 0.6493, 0, 0.4601]], "relaxed_in": "r²SCAN", "starting_structure": "a calculated one from the Alexandria database"}, "values": {"refractive_index_at_long_wavelengths": 2.35, "electronic_permittivity": 5.53, "refractive_index_at_589_nm": 2.42, "refractive_index_at_589_nm_by_polarisation": {"along b": 2.31, "at 37° from a": 2.47, "at 25° from c": 2.48}, "birefringence_at_long_wavelengths": 0.027, "birefringence_at_589_nm": 0.178, "abbe_number": null, "onset_of_direct_absorption_at_1_per_μm_eV": 1.26, "onset_above_band_gap_eV": 0.07, "onset_of_direct_absorption_at_10_per_μm_eV": 2.59, "direct_absorption_at_589_nm_per_μm": 7.7, "efficiency_of_an_ideal_solar_cell_0.5_μm_thick_by_direct_absorption_percent": 30.5}, "ground_state": {"method": "r²SCAN", "program": "dft", "energy_above_hull_meV_per_atom": 82, "magnetic_order": "none"}, "notes_on_the_results": {"notes": ["Every transition is moved up by 0.63 eV, which makes the least direct gap 1.19 eV, as in HSE06. That is also its band gap.", "The transition across r²SCAN's least direct gap, at Γ, is allowed: its Kane energy 2|p|²/m is 1.61 eV, as a mean over polarisations.", "Some polarisation reaches 1 per μm at 1.20 eV, and at 1.49 eV all of them do, a spread of 0.29 eV. The first polarisation lies along b and the last at 22° from a, 90° apart.", "Light of 589 nm lies above the direct gap, so the index there is the real part of a complex one, which we haven't tested and which can change fast with the wavelength. The mean index doesn't rise from 656 nm to 486, where it is 2.47 and 2.36, so it has no Abbe number.", "Sunlight (AM1.5G) offers 40.5 mA/cm² above the band gap of 1.19 eV, of which a film 500 nm thick on a mirror, with no reflection at its front, absorbs 37.1. With only the radiative loss of a perfect absorber with that gap, a film's efficiency would be 30.5%. That is as uncertain as the absorption near the edge.", "The shift exceeds the gap that it corrects, so the strength of the absorption near the edge is uncertain.", "The remaining notes are on the crystal's structure and ground state.", "Another structure of this formula, one from Alexandria in space group I-42d, lies 10 meV per atom below the crystal."]}, "run_times": {"this_property": ["HSE06 single point with band energies (8 atoms, 96 k-points, bands at 2 k-points): 30 s on 16 vCPUs (AMD EPYC).", "r²SCAN single point with independent-particle optics, 2 runs (8 atoms, 225 k-points): 20 s (1 k-point for the optics, 12 empty bands) and 9.4 min (32 empty bands) on 4 vCPUs (AMD EPYC).", "Together these used 47 vCPU-minutes."]}}